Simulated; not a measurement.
{"material": "amorphous SiO₂/largely crystalline HfO₂ with an oxide layer of 75% Ag and 25% Sr", "family": "dipole layers between amorphous silica and largely crystalline hafnia", "design": {"dopant": "Ag", "codopant": "Sr", "share": 25}, "added_cations_1e14_per_cm2": {"Ag": 5.44, "Sr": 1.81}, "method": "Learned potentials made this structure. NEP89 quenched the two films, and PET-MAD relaxed them, and then, with every mass set to 25 u, melted the middle of the stack at 5000 K, held it at 3200 K for 4.5 ps, cooled it to 1400 K in 9 ps and then to 100 K, and relaxed it. r²SCAN at 500 eV (PAW, Γ point, dipole correction) then relaxed it for up to 12 steps, towards 0.12 eV/Å. Atoms tagged 0 stayed where the potentials put them, and those tagged 2 moved as one body. The undoped stacks' and crystalline oxides' values were calculated beforehand in the DFT code, with the same PAW files. A threshold shift is the vacuum step of a blank, which is the same stack with a layer of HfO₂, less this stack's.", "check_against_measurements": "This method missed its check: for six elements, differences between mean shifts were 0.32 V off, where 0.25 was allowed and predicting no change gives 0.44. That supports a large change's direction, and not its size. The other quantities are unchecked. No measured shift was compared for Ag. Measured with Sr alone, in other stacks: the most negative of five caps of unknown dose (Kirsch et al., Applied Physics Letters, 2008), whose shifts were 0.25 to 0.6 V in size (Sivasubramani et al., VLSI Symposium 2007).", "limits": "There is no silicon channel, gate metal or fixed charge, and the layer was put at the interface by hand. The potentials have no explicit long-range electrostatics. PET-MAD's energies favour large dipoles more than r²SCAN's do, so it probably exaggerates differences between layers. The slab's free faces can set its gap. The melt's height is fixed by an assumed volume for each oxide, which the added thickness mostly repeats.", "note": "This is one small glass. Its step scatters from glass to glass by 0.6 to 1.2 V, depending on the layer, so only the mean of many is a prediction. A state's shares are as the DFT code divides it among the atoms, and another division would give other shares.", "zero_of_the_shifts": "The blank only adds HfO₂ to HfO₂, which should shift nothing, yet its vacuum step lies 0.26 ± 0.05 V from that of the stack with no layer, for an unknown cause. So the zero of these shifts is unsure by about that much, and those from the blank were mostly more negative than the measured ones.", "threshold_shift_of_all_cells_V": {"mean": -1.051, "standard_error": 0.075, "cells": 123, "mean_from_the_stack_with_no_layer": -0.787}, "r2SCAN": {"vacuum_step_hafnia_less_silica_eV": -0.578, "slab_gap_eV": 1.993, "highest_filled_state_shares": {"O": 0.41, "Si": 0.0, "Hf": 0.02, "Sr": 0.01, "Ag": 0.57}, "lowest_empty_state_shares": {"O": 0.36, "Si": 0.03, "Hf": 0.02, "Sr": 0.04, "Ag": 0.55}, "threshold_shift_V": -1.328, "largest_force_left_eV_per_angstrom": 0.358, "dopants": {"Ag": {"effective_coordination_number": 2.61, "oxygen_bond_angstrom": 2.229, "share_of_its_oxygens_on_Si": 0.67, "share_of_its_oxygens_on_Hf": 0.33}, "Sr": {"effective_coordination_number": 3.96, "oxygen_bond_angstrom": 2.429, "share_of_its_oxygens_on_Si": 0.43, "share_of_its_oxygens_on_Hf": 0.43}}, "Si_O_Si_bridges": 45, "oxygens_on_one_Si": 6, "O_O_bonds": 0}, "structure_from_the_learned_potentials": {"cell_angstrom": [10.5, 10.5, 29.0], "elements": "O O O O O Si O Si O O O O Si O Si O Si O Si O O O O Si O Si Si Si O Si O O O Si O Si Si O Si Si O O Si O O Si O Si O O O O O O O Si Si O O O O Si O O O O O O Si O O Si O Hf O O O O Hf Hf O O Hf O O Hf O O Hf O Hf O O O O O Hf O Hf O O O O O O O Hf O O O Hf Hf Hf O O Hf O Hf Hf O O O Hf Hf Hf O O O O O O Hf Hf Hf O O Hf O O O O O O Hf Sr O O Ag O Ag Ag Ag O Ag O Sr Ag", "tags": "0001011101010110011000000001011011100000001011011100110001011111101111011222212112112211212122221211222212212112211212122211112221121112111112121111111111111", "positions_angstrom": [[1.98, 3.914, 8.089], [7.871, 2.614, 8.207], [5.545, 5.747, 6.711], [5.466, 8.244, 10.551], [4.013, 0.08, 6.131], [10.223, 1.117, 11.31], [3.434, 4.18, 10.831], [2.155, 5.034, 11.42], [9.98, 6.447, 5.329], [10.402, 3.24, 14.616], [4.756, 4.007, 8.479], [7.217, 0.671, 11.978], [0.583, 4.335, 8.819], [7.909, 9.038, 10.477], [4.674, 9.529, 9.95], [0.914, 9.46, 9.069], [7.845, 2.907, 6.592], [10.22, 2.458, 12.199], [2.029, 10.447, 9.652], [8.814, 4.104, 6.071], [8.344, 1.584, 5.757], [6.611, 7.559, 8.388], [1.002, 4.284, 5.675], [5.262, 9.753, 6.747], [1.362, 9.98, 6.555], [8.335, 0.04, 6.279], [10.143, 5.045, 6.17], [8.93, 3.1, 15.48], [5.351, 8.254, 6.124], [7.226, 5.03, 11.038], [7.067, 2.28, 18.045], [2.798, 0.661, 8.383], [1.586, 4.157, 12.685], [8.103, 9.791, 11.949], [9.694, 10.269, 12.074], [9.176, 7.733, 5.968], [5.084, 4.227, 6.909], [10.095, 8.07, 7.264], [2.203, 3.553, 6.501], [0.196, 9.522, 7.62], [6.27, 3.27, 6.341], [4.989, 9.603, 8.334], [5.859, 1.466, 11.604], [9.394, 0.018, 7.534], [9.0, 1.319, 10.244], [4.831, 3.97, 10.061], [2.123, 1.965, 6.196], [6.379, 3.491, 13.722], [7.775, 8.88, 13.244], [5.793, 5.231, 10.342], [6.756, 10.362, 6.618], [8.835, 9.25, 5.35], [2.345, 6.569, 11.779], [4.972, 0.332, 10.88], [10.26, 2.956, 8.991], [2.582, 0.539, 6.783], [6.294, 7.138, 6.841], [3.091, 9.404, 10.275], [7.734, 7.048, 6.16], [6.89, 4.593, 12.558], [8.26, 3.986, 10.379], [0.029, 3.836, 13.06], [7.731, 6.585, 10.829], [5.59, 4.394, 14.754], [1.239, 0.895, 10.711], [10.331, 5.324, 7.772], [5.723, 2.67, 10.508], [0.965, 4.992, 10.238], [8.768, 2.723, 9.503], [5.536, 2.265, 12.999], [3.7, 4.014, 6.093], [6.934, 7.801, 9.992], [7.776, 2.912, 14.322], [1.869, 7.355, 22.143], [5.366, 0.672, 23.671], [0.118, 0.986, 21.844], [5.366, 3.479, 23.609], [0.351, 5.157, 17.863], [8.87, 2.105, 22.138], [5.48, 0.866, 18.002], [8.917, 7.615, 19.939], [1.866, 0.672, 23.666], [3.639, 3.689, 19.482], [3.507, 10.454, 18.035], [5.37, 8.732, 23.617], [5.37, 7.356, 22.147], [1.807, 10.134, 19.858], [1.866, 7.611, 20.024], [3.62, 10.021, 23.242], [7.329, 10.208, 17.834], [0.12, 10.023, 23.24], [5.545, 4.831, 19.442], [3.618, 0.987, 21.851], [8.869, 5.92, 23.668], [5.364, 5.919, 23.67], [7.123, 8.764, 21.666], [1.849, 1.1, 18.449], [0.118, 6.239, 21.849], [8.895, 1.13, 18.23], [5.326, 7.56, 20.013], [1.867, 5.919, 23.664], [3.618, 6.239, 21.848], [1.865, 3.479, 23.603], [7.118, 6.24, 21.855], [0.195, 2.393, 18.168], [3.612, 3.509, 21.653], [0.116, 4.768, 23.233], [5.475, 9.995, 19.548], [0.118, 8.759, 21.662], [8.666, 4.512, 16.252], [0.041, 3.848, 19.48], [3.615, 4.769, 23.235], [5.367, 2.105, 22.142], [8.865, 2.354, 19.992], [3.49, 2.444, 17.886], [7.12, 10.022, 23.247], [9.05, 1.657, 16.213], [1.867, 2.104, 22.135], [7.279, 8.859, 19.431], [1.872, 8.73, 23.612], [8.867, 3.481, 23.607], [0.114, 3.51, 21.65], [1.899, 6.34, 18.45], [5.212, 6.484, 18.379], [0.078, 8.955, 19.519], [8.905, 10.137, 19.737], [7.117, 3.513, 21.656], [7.119, 0.99, 21.857], [8.87, 8.731, 23.62], [8.661, 4.791, 19.164], [1.99, 2.34, 20.023], [7.117, 4.77, 23.239], [7.11, 3.539, 19.587], [3.6, 9.085, 19.548], [1.655, 9.752, 14.492], [8.873, 0.673, 23.668], [9.095, 6.197, 17.515], [1.87, 4.862, 19.842], [5.284, 2.328, 19.969], [7.067, 7.166, 17.968], [0.162, 10.391, 17.882], [3.627, 8.763, 21.661], [9.023, 7.239, 15.884], [8.87, 7.358, 22.148], [10.15, 9.272, 15.756], [5.319, 0.513, 16.059], [9.605, 5.126, 12.89], [2.083, 8.245, 13.061], [0.258, 7.664, 17.919], [10.413, 6.939, 11.681], [6.609, 10.052, 14.7], [1.076, 1.323, 14.545], [3.567, 5.209, 17.96], [3.488, 10.374, 15.258], [3.581, 7.706, 18.038], [7.863, 6.377, 14.108], [4.419, 3.39, 16.177]]}, "structure_after_r2SCAN": {"cell_angstrom": [10.5, 10.5, 29.0], "elements": "O O O O O Si O Si O O O O Si O Si O Si O Si O O O O Si O Si Si Si O Si O O O Si O Si Si O Si Si O O Si O O Si O Si O O O O O O O Si Si O O O O Si O O O O O O Si O O Si O Hf O O O O Hf Hf O O Hf O O Hf O O Hf O Hf O O O O O Hf O Hf O O O O O O O Hf O O O Hf Hf Hf O O Hf O Hf Hf O O O Hf Hf Hf O O O O O O Hf Hf Hf O O Hf O O O O O O Hf Sr O O Ag O Ag Ag Ag O Ag O Sr Ag", "tags": "0001011101010110011000000001011011100000001011011100110001011111101111011222212112112211212122221211222212212112211212122211112221121112111112121111111111111", "positions_angstrom": [[1.98, 3.914, 8.089], [7.871, 2.614, 8.207], [5.545, 5.747, 6.711], [5.539, 8.262, 10.562], [4.013, 0.08, 6.131], [10.286, 1.108, 11.246], [3.432, 3.843, 10.77], [2.279, 4.87, 11.336], [9.98, 6.447, 5.329], [10.532, 3.096, 14.518], [4.756, 4.007, 8.479], [7.252, 0.494, 11.904], [0.583, 4.335, 8.819], [8.015, 9.0, 10.287], [4.708, 9.514, 9.953], [0.914, 9.46, 9.069], [7.845, 2.907, 6.592], [10.305, 2.462, 12.085], [2.058, 10.418, 9.638], [8.814, 4.104, 6.071], [8.344, 1.584, 5.757], [6.611, 7.559, 8.388], [1.002, 4.284, 5.675], [5.262, 9.753, 6.747], [1.362, 9.98, 6.555], [8.335, 0.04, 6.279], [10.143, 5.045, 6.17], [9.124, 2.53, 15.252], [5.351, 8.254, 6.124], [7.234, 4.997, 11.085], [7.64, 1.216, 17.461], [2.798, 0.661, 8.383], [1.683, 4.158, 12.687], [8.248, 9.68, 11.779], [9.795, 10.228, 11.953], [9.176, 7.733, 5.968], [5.084, 4.227, 6.909], [10.095, 8.07, 7.264], [2.203, 3.553, 6.501], [0.196, 9.522, 7.62], [6.27, 3.27, 6.341], [4.989, 9.603, 8.334], [5.936, 1.378, 11.58], [9.394, 0.018, 7.534], [9.024, 1.301, 10.214], [4.872, 3.813, 10.051], [2.123, 1.965, 6.196], [6.598, 3.387, 13.745], [8.028, 8.576, 12.931], [5.742, 5.094, 10.489], [6.756, 10.362, 6.618], [8.835, 9.25, 5.35], [2.766, 6.362, 11.548], [4.918, 0.292, 10.944], [10.26, 2.956, 8.991], [2.582, 0.539, 6.783], [6.294, 7.138, 6.841], [3.113, 9.333, 10.219], [7.734, 7.048, 6.16], [7.002, 4.584, 12.639], [8.252, 3.962, 10.386], [0.126, 3.772, 13.02], [7.703, 6.53, 10.769], [5.96, 4.175, 14.983], [1.312, 0.902, 10.675], [10.331, 5.324, 7.772], [5.82, 2.523, 10.41], [1.003, 4.942, 10.249], [8.769, 2.715, 9.505], [5.651, 2.273, 12.932], [3.7, 4.014, 6.093], [6.983, 7.777, 9.964], [7.968, 2.598, 14.09], [2.469, 6.2, 21.44], [5.966, -0.483, 22.968], [0.718, -0.17, 21.141], [5.965, 2.324, 22.906], [0.866, 4.096, 17.291], [9.47, 0.95, 21.435], [5.952, -0.052, 17.543], [9.502, 6.499, 19.082], [2.466, -0.483, 22.963], [4.241, 2.588, 18.853], [4.082, 9.275, 17.329], [5.97, 7.577, 22.914], [5.97, 6.201, 21.444], [2.395, 9.018, 19.172], [2.528, 6.486, 19.367], [4.22, 8.866, 22.539], [7.773, 9.199, 17.143], [0.72, 8.868, 22.537], [6.143, 3.72, 18.699], [4.218, -0.168, 21.148], [9.469, 4.765, 22.965], [5.964, 4.764, 22.967], [7.723, 7.609, 20.962], [2.44, -0.022, 17.771], [0.718, 5.084, 21.146], [9.426, 0.058, 17.51], [5.867, 6.386, 19.23], [2.467, 4.764, 22.961], [4.218, 5.084, 21.145], [2.465, 2.324, 22.9], [7.718, 5.085, 21.152], [0.834, 1.299, 17.42], [4.212, 2.354, 20.95], [0.716, 3.613, 22.53], [5.998, 8.91, 18.952], [0.718, 7.604, 20.959], [8.72, 3.594, 16.409], [0.69, 2.695, 18.836], [4.214, 3.614, 22.532], [5.967, 0.95, 21.438], [9.496, 1.219, 19.257], [4.086, 1.275, 17.368], [7.72, 8.867, 22.544], [9.449, 0.973, 15.595], [2.467, 0.949, 21.432], [7.749, 7.82, 18.69], [2.472, 7.575, 22.909], [9.467, 2.326, 22.904], [0.713, 2.355, 20.947], [2.497, 5.176, 17.822], [5.776, 5.298, 17.526], [0.667, 7.916, 18.855], [9.438, 9.024, 19.001], [7.716, 2.358, 20.952], [7.719, -0.165, 21.154], [9.47, 7.576, 22.917], [9.399, 3.781, 18.936], [2.519, 1.225, 19.347], [7.717, 3.615, 22.536], [7.805, 2.576, 18.889], [4.183, 7.886, 18.829], [2.024, 9.556, 13.984], [9.473, -0.482, 22.965], [9.666, 5.308, 17.241], [2.482, 3.736, 19.236], [5.874, 1.211, 19.292], [7.557, 6.242, 17.226], [0.714, 9.294, 17.164], [4.227, 7.608, 20.958], [9.69, 6.307, 15.564], [9.47, 6.203, 21.445], [11.393, 7.844, 15.251], [5.662, 0.207, 15.544], [9.693, 5.056, 12.815], [2.459, 8.129, 12.533], [1.023, 6.602, 17.352], [10.61, 6.846, 11.86], [6.938, 9.629, 14.394], [1.202, 0.978, 14.602], [4.095, 3.995, 17.274], [3.879, 10.12, 14.664], [4.154, 6.521, 17.275], [7.89, 6.35, 14.221], [4.372, 2.417, 15.365]]}, "run_times": ["melt and quench of 2 cells with the learned potential PET-MAD, 64 runs (157 atoms): 2,708 to 5,599 s each on 4 vCPUs (AMD EPYC, Intel Xeon).", "r²SCAN relaxation, 125 runs (157 atoms): 108 to 845 s each on 16 vCPUs (AMD EPYC, Intel Xeon).", "HSE06 single point, 4 runs (157 atoms): 424 to 968 s each on 16 vCPUs (AMD EPYC, Intel Xeon)."]}